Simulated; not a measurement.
{"formula": "Sc5Zr5As6", "space_group": "Amm2", "property": "electric field gradients and quadrupole couplings", "method": {"name": "r²SCAN", "program": "dft", "known_error": "In our tests on 74 crystals, 83 quadrupole couplings of various elements lay typically 10% from the measured ones, and within 25% four times in five, though small ones can be far off."}, "notes": ["The gradients are for atoms at rest. Vzz is the tensor's principal value of largest size. A coupling is the size of eQVzz/h, for the isotope's tabulated quadrupole moment Q (Stone, IAEA, INDC(NDS)-0833, 2021). A site's number counts its element's sites in the structure's order."], "structure": {"cell": {"a": 5.594, "b": 13.923, "c": 8.02}, "sites": [["Sc", "2a", 0, 0, 0], ["Sc", "4d", 0, 0.1293, 0.389], ["Sc", "4e", 0.5, 0.1296, 0.1311], ["Zr", "2b", 0.5, 0, 0.5216], ["Zr", "8f", 0.2502, 0.1664, 0.759], ["As", "2a", 0, 0, 0.6393], ["As", "2b", 0.5, 0, 0.8829], ["As", "4d", 0, 0.1892, 0.0705], ["As", "4e", 0.5, 0.1909, 0.4489]], "relaxed_in": "r²SCAN", "starting_structure": "a calculated one from the Alexandria database"}, "values": {"sites": {"Sc1": {"Vzz_1e21_V_per_m2": -3.1, "asymmetry": 0.36, "isotope": "45Sc", "quadrupole_coupling_size_MHz": 16.5, "highest_NQR_line_MHz": 3.49}, "Sc2": {"Vzz_1e21_V_per_m2": -2.91, "asymmetry": 0.26, "isotope": "45Sc", "quadrupole_coupling_size_MHz": 15.5, "highest_NQR_line_MHz": 3.3}, "Sc3": {"Vzz_1e21_V_per_m2": -3.0, "asymmetry": 0.52, "isotope": "45Sc", "quadrupole_coupling_size_MHz": 16.0, "highest_NQR_line_MHz": 3.33}, "Zr1": {"Vzz_1e21_V_per_m2": -7.25, "asymmetry": 0.33, "isotope": "91Zr", "quadrupole_coupling_size_MHz": 30.8, "highest_NQR_line_MHz": 9.06}, "Zr2": {"Vzz_1e21_V_per_m2": 2.79, "asymmetry": 0.46, "isotope": "91Zr", "quadrupole_coupling_size_MHz": 11.9, "highest_NQR_line_MHz": 3.43}, "As1": {"Vzz_1e21_V_per_m2": 4.05, "asymmetry": 0.31, "Vzz_axis": "along a", "isotope": "75As", "quadrupole_coupling_size_MHz": 30.4, "highest_NQR_line_MHz": 15.5}, "As2": {"Vzz_1e21_V_per_m2": 2.89, "asymmetry": 0.61, "Vzz_axis": "along a", "isotope": "75As", "quadrupole_coupling_size_MHz": 21.8, "highest_NQR_line_MHz": 11.5}, "As3": {"Vzz_1e21_V_per_m2": 3.59, "asymmetry": 0.57, "Vzz_axis": "along a", "isotope": "75As", "quadrupole_coupling_size_MHz": 27.0, "highest_NQR_line_MHz": 14.2}, "As4": {"Vzz_1e21_V_per_m2": 3.89, "asymmetry": 0.74, "Vzz_axis": "along a", "isotope": "75As", "quadrupole_coupling_size_MHz": 29.3, "highest_NQR_line_MHz": 15.9}}}, "ground_state": {"method": "r²SCAN", "program": "dft", "energy_above_hull_meV_per_atom": 34, "magnetic_order": "none"}, "notes_on_the_results": {"notes": ["By Löwdin's projections, As1's p orbital along the axis of Vzz holds 1.28 electrons, and the two across it 1.32 each on average; As3's p orbital along the axis of Vzz holds 1.32 electrons, and the two across it 1.33 each on average; As4's p orbital along the axis of Vzz holds 1.30 electrons, and the two across it 1.32 each on average. These counts move charge from anions to cations, so they compare only between sites with like neighbours, and to about 0.03 electron. In our tests an imbalance of under 0.2 electron followed the gradient poorly.", "At Sc1, Sc2, Sc3, Zr1 and Zr2, a coarser mesh of k-points may change the gradient by up to a quarter, or by 0.04 × 10²¹ V/m² where it is small."]}, "run_times": {"this_property": ["r²SCAN single point with electric field gradients, 2 runs (16 atoms): 40 s (280 k-points) and 55 s (648 k-points) on 16 vCPUs (Intel Xeon).", "r²SCAN single point (16 atoms, 280 k-points): 29 s on 16 vCPUs (AMD EPYC).", "Together these used 33 vCPU-minutes."]}}